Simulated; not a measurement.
{"formula": "LuNbO4", "space_group": "I4_1/a", "property": "point defect", "of": {"defect": "Mn on Nb's site"}, "method": {"name": "r²SCAN supercell at one k-point, searched from several starting structures in PBEsol, relaxed in VASP, given its energies by single points in our DFT code, corrected for its size, and set against HSE06's band edges", "program": "VASP 6.6.1 for the supercells' structures, with our DFT code for their energies, our DFT code for the band edges and the permittivity, and pydefect 0.10.1 for the correction", "known_error": "Twenty-nine levels of Ti to Cu, nearly all in tetrahedral semiconductors, were 0.2 eV from measured ones on average, but both in gaps of over 3.5 eV were 0.8 too high; formation energies were 0.5 eV off for Schottky and Frenkel pairs, nearly all in halides, and a like calculation of neutral oxygen vacancies was 0.8 eV off. All those tests but the oxygen vacancies' had VASP's energies for the supercells, and not our DFT code's. The cells weren't relaxed again in our DFT code, which would usually change the energies only slightly. A capture's relaxation and emission peak are more sensitive to that."}, "notes": ["Charges from +2 to −4 were calculated, in a supercell of 60 atoms whose images lie 9.8 Å apart. There, at one mean-value k-point, away from Γ, VASP relaxed 37 defect structures with PBEsol, and then, with r²SCAN, the best at each charge that the defect held. A relaxation stops, often at its first step in the second functional, once it is predicted to gain under 4 meV more in the first or 8 meV in the second, and that gain is counted. One that runs out of steps may have up to 50 meV left. The size correction (after Kumagai and Oba) uses a static permittivity of 15 to 23 by axis.", "Where Mn has a partly filled d or f shell, its levels are less sure, since r²SCAN misplaces such a shell.", "Its structure at a charge of −3 isn't described here, and may differ by bonds that are broken or made. Only the nearest neighbours are listed, so longer bonds may be left out. In such a compound of Nb, HSE06's gap may be too wide as well as too narrow, and the levels' depths err with it. The edges' error also passes into the formation energies of charged states, and of those with a shallow or localised carrier.", "The remaining notes are on the crystal's structure and ground state.", "In a wide-gap oxide of Ti, V, Nb, Ta, Mo or W, the gap in r²SCAN is typically 0 to 15% below the measured edge of absorption, by our tests."], "caution": "Some of these results are doubtful; see the notes after them.", "structure": {"origin_choice": 2, "cell": {"a": 5.134, "c": 10.816}, "sites": [["Lu", "4a", 0, 0.25, 0.125], ["Nb", "4b", 0, 0.25, 0.625], ["O", "16f", 0.1828, 0.0024, 0.2845]], "relaxed_in": "r²SCAN", "starting_structure": "a guess, made by putting other elements into another crystal's structure, and relaxing or resizing it with learned potentials"}, "values": {"host_band_gap_eV": 5.35, "stable_charges": [2, 1, 0, -1, -2, -3], "further_charges_may_be_stable": true, "transition_levels": [{"charges": "+2/+1", "above_valence_band_eV": 0.8, "below_conduction_band_eV": 4.56}, {"charges": "+1/0", "above_valence_band_eV": 1.31, "below_conduction_band_eV": 4.04}, {"charges": "0/-1", "above_valence_band_eV": 2.75, "below_conduction_band_eV": 2.6}, {"charges": "-1/-2", "above_valence_band_eV": 3.15, "below_conduction_band_eV": 2.2}, {"charges": "-2/-3", "above_valence_band_eV": 3.4, "below_conduction_band_eV": 1.95}], "formation_energy_with_fermi_level_at_valence_band_top_eV": {"+2": -0.65, "+1": 0.15, "0": 1.46, "-1": 4.21, "-2": 7.36, "-3": 10.76}, "formation_energy_with_fermi_level_in_mid_gap_eV": 1.46, "growth_for_these_energies": {"favours_the_defect": "most", "chemical_potentials_from_elements_at_0_K_eV": {"Mn": -3.85, "Nb": -7.72}, "in_equilibrium_with": ["O₂ gas at 1000 K and 1 bar", "solid Lu₂Mn₂O₇ from the Materials Project"]}, "unpaired_electrons": {"+2": 0, "+1": 1, "0": 2, "-1": 3, "-2": 4, "-3": 5}, "capture_of_a_carrier": {"charge_before": -1, "captures": "hole", "zero_phonon_line_eV": 2.75, "relaxation_energy_eV": 1.19, "mean_phonon_energy_meV": 58, "huang_rhys_factor": 20.4, "classical_barrier_to_nonradiative_capture_eV": 0.51, "emission_peak_if_radiative_eV": 1.56, "emission_width_at_300_K_eV": 0.69}}, "ground_state": {"method": "r²SCAN", "program": "our DFT code", "energy_above_hull_meV_per_atom": 0, "magnetic_order": "none"}, "notes_on_the_results": {"notes": ["Aligned by the mean electrostatic potential, HSE06's valence-band top lies 0.72 eV below r²SCAN's, and its conduction-band bottom 0.46 eV above r²SCAN's, whose gap is 4.16 eV with the supercell's settings. Unless it is said below, a deep level stays put while those edges move, so its depth changes by that edge's shift.", "The formation energies and levels are from single points in our DFT code with r²SCAN, at the same k-point, on the structures that VASP relaxed: the perfect cell's and the defect's at charges of +2, +1, 0, −1, −2, −3 and −4. The elements' energies are our DFT code's too, as the chemical potentials are. The structures, the spins, the orbitals that decide which states count and the relaxation that follows a capture are VASP's. So are r²SCAN's own gap and band edges above, and the energy by which the perfect crystal traps a carrier, which therefore compares only roughly with the energies here.", "At a charge of +2, it has 4 O at 1.63 Å, where Nb had 4 O at 1.88 Å. At a charge of +1, with one unpaired electron and 92% of the atoms' spin on one Mn, it has 4 O at 1.67 Å, where Nb had 4 O at 1.88 Å. At a charge of 0, with two unpaired electrons and 93% of the atoms' spin on one Mn, it has 4 O at 1.73 Å, where Nb had 4 O at 1.88 Å. At a charge of −1, with three unpaired electrons and 93% of the atoms' spin on one Mn, it has 4 O at 1.80 to 1.85 Å, where Nb had 4 O at 1.88 Å. At a charge of −2, with four unpaired electrons and 95% of the atoms' spin on one Mn, it has 4 O at 1.92 Å, where Nb had 4 O at 1.88 Å.", "At a charge of −1 the defect can capture a hole from the valence-band top, which frees 2.75 eV. The atoms then move, by 4.5 amu^½ Å in mass-weighted distance, and give 1.19 eV to phonons, so the emission peaks at 1.56 eV. Of that relaxation, 0.35 eV is the correction for the cell's size, mostly for the ions' polarisation beyond it. The motion and its forces are only those within the cell. By the forces that set off that motion, the phonons' mean energy is 58 meV, and so the Huang–Rhys factor is 20. That makes the band 0.62 eV wide at half its height in the cold, and 0.69 eV at 300 K. The two states' parabolas cross 0.51 eV up, which is the classical barrier to capture without light. Any error in HSE06's gap passes into these energies. Stiff modes rule the phonons' mean energy, so the Huang–Rhys factor is a lower bound. This isn't the light of a transition within Mn's own d or f shells, which wasn't calculated. The hole is taken from its band's edge, though by this method it first traps itself in this crystal, by 0.35 eV, which would lower the zero-phonon line by as much. In our tests in GaN, this method's emission peaks were 0.15 to 0.9 eV too low.", "These further numbers aren't settled. A state at a charge of −4 isn't counted, since a carrier is too loosely held for this method to be trusted on its energy. If it is counted, then by r²SCAN's own states, at +2, +1, 0, −1, −2, −3 and −4, (−3/−4) lies 0.02 eV below the conduction-band bottom. A carrier in a wide orbital is counted from its band edge there, and moves with it from r²SCAN to HSE06. The energy of so spread an electron depends on the cell. At its one k-point, the perfect crystal's lowest empty level lies 0.00 eV above the conduction-band bottom.", "O₂ is taken as no richer than at 1000 K and 1 bar, and all else is at 0 K. With the Fermi level less than 0.32 eV above the valence-band top, or less than 1.77 eV below the conduction-band bottom, its energy is below zero, so it would form until it had pushed the Fermi level back.", "Another form of this crystal is 2 meV per atom lower, so this one may be unstable to a distortion that this supercell can't hold."]}, "run_times": {"this_property": ["Our DFT code, r²SCAN single point (12 atoms, 75 k-points): 7 s on 4 vCPUs (AMD EPYC).", "Our DFT code, HSE06 single point with band energies (12 atoms, 32 k-points, bands at 2 k-points): 26 s on 16 vCPUs (AMD EPYC).", "Our DFT code, r²SCAN single point with band energies (12 atoms, 128 k-points, bands at 4 k-points): 8 s on 4 vCPUs (AMD EPYC).", "Our DFT code, r²SCAN DFPT Γ-point phonons, permittivity and Born charges with their ground state (12 atoms, 75 k-points, further k-points of its own for the field's response): 24 s on 16 vCPUs (AMD EPYC).", "pydefect, finite-size charge corrections, 39 runs: 2 to 4 s each on 4 vCPUs, summing to 92 s.", "Our DFT code, r²SCAN single point, 8 runs (60 atoms, 1 k-point): from 16 s to 38 s (spin-polarised, charged cell) on 4 vCPUs (Intel Xeon), summing to 4.1 min.", "Its runs, timed or not, include those on the perfect crystal, and any on an element, but not those behind its hull of competing phases."]}}